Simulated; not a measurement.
{"formula": "ZnInAlO4", "space_group": "Cmcm", "property": "point defect", "of": {"defect": "Li on Zn's site"}, "method": {"name": "r²SCAN supercell at one k-point, searched from several starting structures in PBEsol, corrected for its size, and set against HSE06's band edges", "program": "VASP 6.6.1, with our DFT code for the band edges and the permittivity, and pydefect 0.10.1 for the correction", "known_error": "Twenty-four acceptors' levels were 0.26 eV from measured ones on average, and mostly too deep, and localised holes were up to 0.8 eV too deep; formation energies were 0.5 eV off for Schottky and Frenkel pairs, nearly all in halides, and a like calculation of neutral oxygen vacancies was 0.8 eV off."}, "notes": ["Charges from +1 to −1 were calculated, in a supercell of 84 atoms whose images lie 9.7 Å apart. There, at one mean-value k-point, away from Γ, VASP relaxed nine defect structures with PBEsol, and then, with r²SCAN, the best at each charge that the defect held. A relaxation stops, often at its first step in the second functional, once it is predicted to gain under 4 meV more in the first or 8 meV in the second, and that gain is counted. One that runs out of steps may have up to 50 meV left. The size correction (after Kumagai and Oba) uses a static permittivity of 8.0 to 18.5 by axis.", "The remaining notes are on the crystal's structure and ground state.", "The gap of an oxide of Zn, Cd, In or tetravalent Sn in r²SCAN is often half the real one."], "caution": "Some of these results are doubtful; see the notes after them.", "structure": {"cell": {"a": 5.771, "b": 8.797, "c": 6.348}, "sites": [["Zn", "4c", 0, 0.3353, 0.25], ["In", "4a", 0, 0, 0], ["Al", "4c", 0, 0.6494, 0.25], ["O", "8f", 0, 0.2409, 0.5213], ["O", "8g", 0.2355, 0.5143, 0.25]], "relaxed_in": "r²SCAN", "starting_structure": "a calculated one from the Alexandria database"}, "values": {"host_band_gap_eV": 3.33, "stable_charges": [0, -1], "further_charges_may_be_stable": true, "transition_levels": [{"charges": "0/-1", "above_valence_band_eV": 1.31, "below_conduction_band_eV": 2.02, "kind": "hole localised at the defect"}], "formation_energy_with_fermi_level_at_valence_band_top_eV": {"0": 1.11, "-1": 2.42}, "formation_energy_with_fermi_level_in_mid_gap_eV": 0.75, "growth_for_these_energies": {"favours_the_defect": "most", "chemical_potentials_from_elements_at_0_K_eV": {"Li": -2.82, "Zn": -2.17}, "in_equilibrium_with": ["the phases into which the crystal would decompose, in its place", "O₂ gas at 1000 K and 1 bar", "solid ZnO from the Materials Project", "solid ZnAl₂O₄ from the Materials Project", "solid LiAlO₂ from the Materials Project"]}, "unpaired_electrons": {"0": 1, "-1": 0}, "capture_of_a_carrier": {"charge_before": 0, "captures": "electron", "zero_phonon_line_eV": 2.03, "relaxation_energy_eV": 1.13, "mean_phonon_energy_meV": 59, "huang_rhys_factor": 19.1, "classical_barrier_to_nonradiative_capture_eV": 0.18, "emission_peak_if_radiative_eV": 0.89, "emission_width_at_300_K_eV": 0.67}}, "ground_state": {"method": "r²SCAN", "program": "our DFT code", "energy_above_hull_meV_per_atom": 92, "magnetic_order": "none"}, "notes_on_the_results": {"notes": ["Aligned by the mean electrostatic potential, HSE06's valence-band top lies 0.87 eV below r²SCAN's, and its conduction-band bottom 0.22 eV above r²SCAN's, whose gap is 2.24 eV with the supercell's settings. Unless it is said below, a deep level stays put while those edges move, so its depth changes by that edge's shift.", "At the level (0/−1) the hole is localised on a single O (one with 1 Al, 1 In and 1 Li neighbours). Its energy is taken from the orbital that it empties, in the distorted cell with that orbital filled, since r²SCAN would spread it out, and moves with the valence-band top from r²SCAN to HSE06. It isn't known whether the defect can turn positive, since no starting structure put a second hole into the first one's distortion.", "At a charge of −1, it has 4 O at 1.92 to 2.08 Å, where Zn had 4 O at 1.91 to 2.08 Å. At a charge of 0 the defect has the localised hole. 73% of its orbital is on one O, with 20% in all on two more O nearby. The first O's bond to Al, of 1.72 Å, lengthens by 0.08 Å, its bond to Li, of 1.92 Å, lengthens by 0.07 Å, and its bond to In, of 2.07 Å, lengthens by 0.15 Å. Farther out, two O at 2.93 Å move most, by 0.24 Å inwards.", "These energies put the crystal 92 meV per atom above its competing phases of other formulas, so it is taken as level with them, which narrows the chemical potentials' range or fixes them.", "At a charge of 0 the defect can capture an electron from the conduction-band bottom, which frees 2.03 eV. The atoms then move, by 2.5 amu^½ Å in mass-weighted distance, and give 1.13 eV to phonons, so the emission peaks at 0.89 eV. Of that relaxation, 0.35 eV is the correction for the cell's size, mostly for the ions' polarisation beyond it. The motion and its forces are only those within the cell. By the forces that set off that motion, the phonons' mean energy is 59 meV, and so the Huang–Rhys factor is 19. That makes the band 0.61 eV wide at half its height in the cold, and 0.67 eV at 300 K. The two states' parabolas cross 0.18 eV up, which is the classical barrier to capture without light. Any error in HSE06's gap passes into these energies. Stiff modes rule the phonons' mean energy, so the Huang–Rhys factor is a lower bound. In our tests in GaN, this method's emission peaks were 0.15 to 0.9 eV too low.", "By this method a hole also traps itself in the perfect crystal, by 0.55 eV, so no more than the rest of its depth binds it to the defect.", "O₂ is taken as no richer than at 1000 K and 1 bar, and all else is at 0 K. With the Fermi level less than 0.92 eV below the conduction-band bottom its energy is below zero, so it would form until it had pushed the Fermi level back. No growth is in equilibrium with so unstable a crystal. Its own atoms' chemical potentials are on average 0.09 eV higher than those that are used, and one element's may be many times that, which would shift the formation energies, but not the levels.", "Only the nearest neighbours are listed, so longer bonds may be left out. HSE06 often makes so wide a gap too narrow, by a few tenths of an eV or, in the widest, by over 2 eV, so levels may lie further from one edge or both than is given, and one just inside the true gap may be missed. The edges' error also passes into the formation energies of charged states, and of those with a shallow or localised carrier."]}, "run_times": {"this_property": ["Our DFT code, r²SCAN single point (14 atoms, 60 k-points): 17 s on 4 vCPUs (Intel Xeon).", "Our DFT code, HSE06 single point (14 atoms, 64 k-points): 25 s on 16 vCPUs (AMD EPYC).", "Our DFT code, r²SCAN single point with band energies (14 atoms, 180 k-points, bands at 4 k-points): 10 s on 4 vCPUs (Intel Xeon 6975P-C).", "Our DFT code, r²SCAN DFPT Γ-point phonons, permittivity and Born charges with their ground state (14 atoms, 90 k-points, further k-points of its own for the field's response): 3.3 min on 4 vCPUs (Intel Xeon Platinum 8375C).", "pydefect, finite-size charge corrections, 14 runs: 2 to 4 s each on 4 vCPUs (AMD EPYC), summing to 34 s.", "Its runs, timed or not, include those on the perfect crystal, and any on an element, but not those behind its hull of competing phases."]}}